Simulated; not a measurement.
{"formula": "KTlMg2F6", "space_group": "P4/mmm", "property": "elastic stiffness", "method": {"name": "r²SCAN, from the stresses under strains of about 1% with the atoms relaxed, at 0 K", "program": "dft", "known_error": "In our tests of r²SCAN on semiconductors and insulators without moments, the bulk modulus was typically 6% from the measured one (167 crystals), and the shear modulus 4%, mostly too high (57)."}, "notes": ["The constants are the independent ones, in Voigt's notation, with x along a and y in the plane of a and b.", "The first three moduli are a polycrystal's, as Hill's means of Reuss's and Voigt's bounds, and they give the sound speeds and the Debye temperature. The hydrostatic bulk modulus is a single crystal's, in the limit of zero pressure. The minimum conductivity is Cahill's estimate of what vibrations alone would carry in the same solid fully disordered, at high temperature, and isn't the crystal's.", "An elastically stable crystal can still have unstable vibrations.", "The values leave out spin–orbit coupling.", "The remaining notes are on the crystal's structure and ground state.", "Without spin–orbit coupling, the gap in r²SCAN of a halide of Tl or Pb is typically about 10% too narrow.", "With spin–orbit coupling a gap in r²SCAN is usually too narrow, so it needn't be nearer the real one than the gap without."], "values": {"bulk_modulus_GPa": 79.0, "shear_modulus_GPa": 46.5, "young_modulus_GPa": 117, "poisson_ratio": 0.25, "elastically_stable": true, "elastic_constants_GPa": {"C11": 137, "C12": 50.3, "C13": 50.0, "C33": 136, "C44": 48.3, "C66": 49.1}, "density_g_per_cm3": 5.15, "hydrostatic_bulk_modulus_GPa": 79.0, "bulk_modulus_bounds_GPa": [79.0, 79.0], "shear_modulus_bounds_GPa": [46.4, 46.5], "universal_anisotropy_index": 0.01, "bulk_over_shear_modulus": 1.7, "young_moduli_along_x_y_z_GPa": [110, 110, 109], "linear_compressibilities_along_x_y_z_per_TPa": [4.19, 4.19, 4.27], "longitudinal_sound_speed_km_per_s": 5.23, "transverse_sound_speed_km_per_s": 3.0, "mean_sound_speed_km_per_s": 3.34, "debye_temperature_K": 421, "minimum_lattice_thermal_conductivity_W_per_m_K": 1.1}, "structure": {"cell": {"a": 4.03, "c": 8.068}, "sites": [["K", "1a", 0, 0, 0], ["Tl", "1b", 0, 0, 0.5], ["Mg", "2h", 0.5, 0.5, 0.2462], ["F", "1c", 0.5, 0.5, 0], ["F", "1d", 0.5, 0.5, 0.5], ["F", "4i", 0, 0.5, 0.2416]], "relaxed_in": "r²SCAN", "starting_structure": "a calculated one, made by putting other elements into a structure from the Materials Project or the Crystallography Open Database and relaxing it with the learned potential PET-OMat"}, "ground_state": {"method": "r²SCAN", "program": "dft", "energy_above_hull_meV_per_atom": 0, "magnetic_order": "none"}, "run_times": {"this_property": ["r²SCAN relaxation in a fixed cell for the elastic constants, 2 runs (10 atoms, 150 k-points, 3 steps): 8 to 12 s each on 16 vCPUs (Intel Xeon).", "r²SCAN relaxation in a fixed cell for the elastic constants, 2 runs (10 atoms, 150 k-points, 3 steps): 19 to 21 s each on 4 vCPUs (Intel Xeon).", "Together these used 8.0 vCPU-minutes."]}}